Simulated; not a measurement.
{"formula": "Dy2O3", "space_group": "Ia-3", "property": "a dopant's or impurity's charge states, levels and formation energy", "of": {"defect": "Sr on Dy's site", "site": ["Dy", "8a", 0, 0, 0]}, "series": ["Guests on Dy's site in Dy2O3 (Ia-3)", "Sr on Dy's site in different crystals"], "results": {"r²SCAN": {"method": {"name": "r²SCAN supercell at one k-point, searched from several starting structures in PBEsol, corrected for its size, and set against HSE06's band edges, with the energies of the states that are stable or nearly so from a larger supercell of 160 atoms", "program": "VASP 6.6.1 for the supercells and the alignment of the band edges, and our DFT code for the host's permittivities, gap in HSE06 and competing phases, with our own scripts for the search, the relaxations and the size correction", "known_error": "As it's run here, 23 levels of single acceptors were 0.20 eV from measured ones on average, or 48% of their mean depth, and mostly too deep. It gave no value for 1 more, which may be the harder ones. The tests of the method as it's run here weren't blind: the calculation, and our rules for which values count, were refined after results on those cases had been seen, though nothing was fitted to them. With earlier builds and no larger supercell, a blind test missed our pass mark on 15 acceptors, whose depths were 0.20 eV from measured ones on average (75% of the mean depth), and mostly too large. Localised holes have come out as much as 0.8 eV too deep, which for Zn in Ga₂O₃ was 108% of the measured depth. Formation energies were checked only for 8 interstitial 3d metals in Si, and were 0.43 eV (16%) from measured ones on average, and mostly too low.", "formation_energies": "They are VASP's, all lowered by 0.30 eV, which is our DFT code's difference from it on single points at a charge of −1, each with its own elements. That is because VASP's PAW files here are lighter. For these runs in our DFT code, VASP's structures were stretched evenly by 0.67% in length, to its own lattice for this crystal. The codes' difference can change with the guest's valence and bonds, so at another charge most of that shift may not apply."}, "values": {"host_band_gap_in_HSE06_eV": 5.45, "stable_charges": [1, 0, -1], "transition_levels": [{"charges": "+1/0", "above_valence_band_eV": null, "below_conduction_band_eV": null}, {"charges": "0/-1", "rests_on": "the carrier's orbital in the distorted cell without it, which avoids self-interaction", "above_valence_band_eV": 0.98, "below_conduction_band_eV": 4.47, "kind": "hole localised at the defect"}], "formation_energy_with_fermi_level_at_valence_band_top_eV": {"+1": 1.27, "0": 1.67, "-1": 2.65}, "formation_energy_with_fermi_level_in_mid_gap_eV": -0.08, "growth_for_these_energies": {"favours_the_defect": "most", "chemical_potentials_from_elements_at_0_K_eV": {"Sr": -4.89, "Dy": -7.83}, "in_equilibrium_with": ["O₂ gas at 1000 K and 1 bar", "solid SrDy₂O₄ from the Materials Project"]}, "unpaired_electrons_outside_4f_shells": {"+1": 0, "0": 1, "-1": 0}, "capture_of_a_carrier": {"charge_before": 0, "captures": "electron", "zero_phonon_line_eV": 4.47, "relaxation_energy_eV": 1.0, "mean_phonon_energy_meV": 46, "huang_rhys_factor": 21.8, "classical_barrier_to_nonradiative_capture_eV": 3.03, "emission_peak_if_radiative_eV": 3.47, "emission_width_at_300_K_eV": 0.6}, "further_charges_may_be_stable": true}, "bader_charges": {"method": "Bader's partition of r²SCAN's density in our DFT code, on VASP's structures and spins, in units of e. They are usually much smaller than formal charges. For these runs in our DFT code, VASP's structures were stretched evenly by 0.67% in length, to its own lattice for this crystal.", "by_the_cell's_charge": {"+1": {"guest": 1.59, "atom_that_it_replaces": 2.17, "nearest_neighbours": [{"element": "O", "count": 6, "mean_charge": -1.33, "in_the_perfect_crystal": -1.44}]}, "−1": {"guest": 1.57, "atom_that_it_replaces": 2.17, "nearest_neighbours": [{"element": "O", "count": 6, "mean_charge": -1.44, "in_the_perfect_crystal": -1.44}]}}}, "second_code": {"method": "Our DFT code repeated the stable states in r²SCAN as single points on VASP's structures and spins, with its own PAW files and its own energies of the elements. It then searched each for a lower electronic state, with the spin free and the atoms held. The structures, the band edges, any change in a larger supercell and any hydrogen-like estimate are taken from the first calculation, so those aren't checked. For these runs in our DFT code, VASP's structures were stretched evenly by 0.67% in length, to its own lattice for this crystal. For a localised carrier only the closed shell at its structure was repeated, since its energy is taken from that.", "levels_above_valence_band": {"(0/−1)": {"VASP_eV": 0.98, "dft_eV": 0.94, "difference_as_percent_of_the_gap": -0.7}}, "formation_energy_from_the_elements_in_mid_gap": {"VASP_eV": 3.17, "dft_eV": 2.87, "difference_as_percent": -9.4}, "search_by_charge": {"+1": "It found no state more than 0.05 eV lower.", "−1": "It found no state more than 0.05 eV lower."}}}, "HSE06": {"method": {"name": "HSE06 supercell at one k-point, with the atoms relaxed from where r²SCAN left them after a search in PBEsol, and corrected for its size, with r²SCAN's changes of energy in a larger supercell of 160 atoms", "program": "Our DFT code, after the semilocal runs in VASP 6.6.1, with our own scripts for the search, the relaxations and the size correction", "known_error": "As it's run here, 22 levels of single acceptors were 0.12 eV from measured ones on average, or 29% of their mean depth. It gave no value for 2 more, which may be the harder ones. The tests of the method as it's run here weren't blind: the calculation, and our rules for which values count, were refined after results on those cases had been seen, though nothing was fitted to them. It usually binds a localised hole less deeply than the study in r²SCAN does."}, "values": {"host_band_gap_eV": 5.46, "stable_charges": [1, -1], "transition_levels": [{"charges": "+1/-1", "above_valence_band_eV": 0.77, "below_conduction_band_eV": 4.69}], "further_charges_may_be_stable": true}}, "DD-RSH-CAM": {"method": {"name": "DD-RSH-CAM supercell at one k-point, with the atoms relaxed from where r²SCAN left them after a search in PBEsol, and corrected for its size, with r²SCAN's changes of energy in a larger supercell of 160 atoms", "program": "Our DFT code, after the semilocal runs in VASP 6.6.1, with our own scripts for the search, the relaxations and the size correction", "known_error": "As it's run here, 20 levels of single acceptors were 0.53 eV from measured ones on average, or 122% of their mean depth, and mostly too deep. We count that as a miss. It gave no value for 4 more, which may be the harder ones. The tests of the method as it's run here weren't blind: the calculation, and our rules for which values count, were refined after results on those cases had been seen, though nothing was fitted to them. Localised holes have come out over 1 eV too deep, which for Li in MgO is over 150% of the measured depth."}, "values": {"host_band_gap_eV": 6.73, "stable_charges": [1, -1], "further_charges_may_be_stable": true, "transition_levels": [{"charges": "+1/-1", "above_valence_band_eV": 1.75, "below_conduction_band_eV": 4.98}]}}}, "formation_energy_from_the_elements_in_mid_gap": {"about": "The guest comes from its element at 0 K, and any atom that it replaces returns to its own, so no compound limits their chemical potentials. The Fermi level is in the middle of HSE06's gap, and each method has its own lowest charge there. The elements have r²SCAN's structures and magnetic orders in each method, but for weak moments and moves worth under 0.05 eV, and any change that r²SCAN found in a larger supercell is added in each. Unless it's noted otherwise, the r²SCAN and rev-vdW-DF2 values are VASP's, shifted by our DFT code's difference from it on single points in r²SCAN. The HSE06 value comes from the same code and supercells as its levels, with no dispersion forces. The rev-vdW-DF2 value comes from single points in VASP on r²SCAN's structures and spins, at each charge within 0.5 eV of the lowest in r²SCAN. HSE06's and rev-vdW-DF2's formation energies haven't been checked against measurements. The shift of VASP's values is 0.30 eV downwards. The 4f electrons of Dy are held in the core, in the metal too, which may move all these values alike by some tenths of an eV.", "r²SCAN": {"program": "VASP, shifted towards our DFT code", "charge": -1, "energy_eV": 2.87}, "HSE06": {"no_value": "It isn't settled in this method."}, "rev-vdW-DF2": {"program": "VASP, shifted towards our DFT code", "charge": -1, "energy_eV": 2.57}, "agreement": {"on_the_sign": "they agree", "spread_eV": 0.3, "spread_as_percent_of_the_mean_size": 11}}, "explaining_quantities": {"about": "These are for the first supercell, and the charges that came out stable, except those whose energy is only an estimate. Each functional relaxes from the last one's structure, and stops once it's predicted to gain under 8 meV more (16 in r²SCAN, after its first step), so distances may be a few hundredths of an Å off its own minimum, or still the last one's. One k-point can split bonds that should be equal, by as much as 6% for a soft centre in a narrow gap, and so a splitting of that size doesn't show a real distortion. A guest's move off its site may be false too. Orbitals are Kohn–Sham ones at the supercell's one k-point, which misses the band edges, and count from that functional's own valence-band top with no correction for the cell's charge, so they aren't transition levels. The nearest atoms needn't all be bonded.", "host_band_edges_on_r²SCAN's_structure_with_the_mean_potentials_aligned": {"r²SCAN": {"valence_band_top_eV": 0.0, "conduction_band_bottom_eV": 4.52}, "HSE06": {"valence_band_top_eV": -0.75, "conduction_band_bottom_eV": 4.7}}, "host_static_permittivity_in_r²SCAN_principal_values": [12.7, 12.7, 12.7], "r²SCAN": {"moments_and_shares": "within VASP's atomic spheres", "nearest_atoms_of_the_replaced_atom_Å": {"O": [2.28, 2.28, 2.28, 2.28, 2.28, 2.28]}, "by_charge": {"+1": {"no_atom_moved_in_this_functional": true, "nearest_atoms_Å": {"O": [2.41, 2.45, 2.46, 2.46, 2.46, 2.62]}, "guest_off_its_site_Å": 0.05, "largest_move_of_a_host_atom_Å": 0.93, "the_cell's_moment_μB": 0, "highest_filled_orbital": {"eV": 0.04, "percent_on_the_guest": 0}, "lowest_empty_orbital": {"eV": 3.45, "percent_on_the_guest": 2}}, "0": {"nearest_atoms_Å": {"O": [2.42, 2.45, 2.45, 2.46, 2.46, 2.56]}, "guest_off_its_site_Å": 0.04, "largest_move_of_a_host_atom_Å": 0.29, "percent_of_the_trapped_carrier_on_the_guest": 2}, "-1": {"no_atom_moved_in_this_functional": true, "nearest_atoms_Å": {"O": [2.46, 2.46, 2.46, 2.46, 2.46, 2.46]}, "guest_off_its_site_Å": 0.0, "largest_move_of_a_host_atom_Å": 0.19, "the_cell's_moment_μB": 0, "highest_filled_orbital": {"eV": 0.05, "percent_on_the_guest": 0}, "lowest_empty_orbital": {"eV": 5.0, "percent_on_the_guest": 1}}}}, "HSE06": {"moments_and_shares": "Hirshfeld's and Voronoi's, in our DFT code", "nearest_atoms_of_the_replaced_atom_Å": {"O": [2.28, 2.28, 2.28, 2.28, 2.28, 2.28]}, "by_charge": {"+1": {"nearest_atoms_Å": {"O": [2.42, 2.43, 2.43, 2.44, 2.6]}, "guest_off_its_site_Å": 0.05, "largest_move_of_a_host_atom_Å": 0.94, "the_cell's_moment_μB": 0, "highest_filled_orbital": {"eV": 0.03, "percent_on_the_guest": 0}, "lowest_empty_orbital": {"eV": 4.97, "percent_on_the_guest": 2}}, "-1": {"nearest_atoms_Å": {"O": [2.43, 2.43, 2.43, 2.43, 2.43, 2.43]}, "guest_off_its_site_Å": 0.0, "largest_move_of_a_host_atom_Å": 0.16, "the_cell's_moment_μB": 0, "highest_filled_orbital": {"eV": 0.04, "percent_on_the_guest": 0}, "lowest_empty_orbital": {"eV": 5.96, "percent_on_the_guest": 1}}}}, "DD-RSH-CAM": {"moments_and_shares": "Hirshfeld's and Voronoi's, in our DFT code", "nearest_atoms_of_the_replaced_atom_Å": {"O": [2.28, 2.28, 2.28, 2.28, 2.28, 2.28]}, "by_charge": {"+1": {"nearest_atoms_Å": {"O": [2.38, 2.42, 2.44, 2.44, 2.44, 2.6]}, "guest_off_its_site_Å": 0.06, "largest_move_of_a_host_atom_Å": 0.98, "the_cell's_moment_μB": 0, "highest_filled_orbital": {"eV": 0.04, "percent_on_the_guest": 0}, "lowest_empty_orbital": {"eV": 6.7, "percent_on_the_guest": 3}}, "-1": {"nearest_atoms_Å": {"O": [2.43, 2.43, 2.43, 2.43, 2.43, 2.43]}, "guest_off_its_site_Å": 0.0, "largest_move_of_a_host_atom_Å": 0.15, "the_cell's_moment_μB": 0, "highest_filled_orbital": {"eV": 0.04, "percent_on_the_guest": 0}, "lowest_empty_orbital": {"eV": 7.27, "percent_on_the_guest": 1}}}}}, "structure": {"host": {"relaxed_in": "r²SCAN", "relaxed_by": "VASP 6.6.1", "cell": {"a": 10.599}, "sites": [["Dy", "8a", 0, 0, 0], ["Dy", "24d", 0.2823, 0, 0.25], ["O", "48e", 0.0986, 0.1412, 0.6295]], "starting_structure": "a calculated one from the Materials Project"}, "defect_in_r²SCAN": {"supercell_vectors_Å": [[0.0, 0.0, -10.599], [0.0, 10.599, 0.0], [10.599, 0.0, 0.0]], "the_16_nearest_atoms_from_the_guest_by_charge_Å": {"+1": [["O", -1.16, 1.58, 1.39], ["O", -1.58, -1.44, 1.18], ["O", 1.63, 1.37, -1.22], ["O", 1.48, -1.21, 1.54], ["O", -1.41, 1.19, -1.63], ["O", 0.62, -2.28, -1.12], ["Dy", -2.32, 0.01, 2.63], ["Dy", -2.64, 2.32, -0.06], ["O", -0.49, -3.31, -1.11], ["Dy", 0.02, -2.69, 2.31], ["Dy", 0.05, 2.65, -2.38], ["Dy", 2.74, -2.45, 0.1], ["Dy", 2.45, 0.09, -2.79], ["Dy", 0.01, 2.62, 2.95], ["Dy", -2.67, -2.94, 0.08], ["Dy", 3.02, -0.05, 2.62]], "0": [["O", 1.19, -1.56, -1.41], ["O", -1.59, -1.41, 1.22], ["O", 1.61, 1.46, -1.14], ["O", -1.44, 1.23, -1.57], ["O", 1.45, -1.14, 1.63], ["O", -1.24, 1.72, 1.44], ["Dy", 2.35, 0.01, -2.63], ["Dy", 2.68, -2.3, 0.05], ["Dy", 0.01, -2.64, 2.36], ["Dy", 0.04, 2.7, -2.31], ["Dy", -2.33, -0.04, 2.75], ["Dy", -2.72, 2.43, -0.11], ["Dy", 0.04, -2.62, -2.96], ["Dy", -2.64, -2.97, 0.05], ["Dy", -2.98, 0.05, -2.64], ["Dy", 2.68, 3.01, -0.01]], "-1": [["O", -1.18, 1.6, 1.44], ["O", 1.6, 1.44, -1.18], ["O", 1.44, -1.18, 1.6], ["O", 1.18, -1.6, -1.44], ["O", -1.44, 1.18, -1.6], ["O", -1.6, -1.44, 1.18], ["Dy", 2.33, -0.02, -2.66], ["Dy", -2.33, 0.02, 2.66], ["Dy", -2.66, 2.33, -0.02], ["Dy", 2.66, -2.33, 0.02], ["Dy", -0.02, -2.66, 2.33], ["Dy", 0.02, 2.66, -2.33], ["Dy", 2.99, -0.03, 2.65], ["Dy", -2.99, 0.02, -2.65], ["Dy", 2.65, 2.99, -0.03], ["Dy", -0.03, 2.65, 2.99]]}}}, "notes": {"on all the methods": ["Charges from +1 to −1 were calculated, in a supercell of 80 atoms whose images lie 10.6 Å apart. There, at one mean-value k-point, away from Γ, VASP relaxed 67 defect structures with PBEsol, and then, with r²SCAN, the best at each charge that the defect held. A relaxation stops, often at its first step in the second functional, once it is predicted to gain under 4 meV more in the first or 8 meV in the second (16 after its first step), and that gain is counted. One that runs out of steps may have up to 50 meV left. The size correction (after Kumagai and Oba) uses a static permittivity of 12.7. Of the structures in PBEsol, 16 began from random distortions on the reported site, at charges of +1 and −1, and twelve of these came to no usable end. Where PBEsol left other forms near the best there, the lowest few were relaxed in r²SCAN too. Last, at +1, eight in PBEsol began with two of the host's O atoms joined, which led to a lower state at a charge of +1. That stage, with its finds carried to nearby charges, lowered the first supercell's own state by 0.92 eV at +1. Each of two sites of Dy had its own search through the charges. The numbers here are for the site Dy1, on which the defect costs least in r²SCAN, to within 0.05 eV, at a charge of 0.", "The levels on the other site are only for information, and are from r²SCAN's energies in the first supercell, counted from HSE06's valence-band top. On Dy2 it costs 0.14 eV more in mid-gap, and has (+1/0) unsettled at 0.27 eV; (0/−1) at 1.01 eV.", "This Sr has no valence electron left to give once the defect's charge is −1, so at +1 the further holes are on the host's atoms.", "Only the nearest neighbours are listed, so longer bonds may be left out.", "An element's sites are numbered in the order in which the structure lists them.", "Every value leaves out spin–orbit coupling, which in r²SCAN narrows the host's gap by 0.02 eV (0%).", "The host was relaxed with its symmetry kept. On a coarser k-mesh that both codes took, VASP's gap with the supercell's PAW files differs from our DFT code's in HSE06 by +0.041 eV (+0.7%), and in DD-RSH-CAM by +0.044 eV (+0.7%). The conduction-band bottom is set by our DFT code's gap, so depths below it from VASP's cells would change by as much against VASP's own.", "DD-RSH-CAM's share of exact exchange comes from the electronic permittivity in r²SCAN, and wasn't made self-consistent. Fitted to the screening in the random-phase approximation on r²SCAN's bands, its inverse range is 1.41 Å⁻¹.", "The search can still miss a lower structure. In 91 settled defects of a random sample, twelve further random starting structures at each charge that they held lowered the least energy at some Fermi level by over 0.1 eV in 11, in r²SCAN's first supercell. The median of those falls was 0.4 eV (17% of the gap), and the largest 1.9 eV. Counting unstable charges too, 27 of 424 states fell by over 0.1 eV. This record's values include no such further random structures.", "Our DFT code ran the hybrids, and any G₀W₀, on VASP's lattice, where its own r²SCAN has this crystal under a pressure of 3.3 GPa. ", "To scale any error here, 0.1 eV is 1.8% of this crystal's gap in HSE06. The tests and other runs of ours that the methods' notes cite mostly used earlier builds of the programs."], "on r²SCAN": ["Aligned by the mean electrostatic potential, HSE06's valence-band top lies 0.75 eV below r²SCAN's, and its conduction-band bottom 0.18 eV above r²SCAN's, whose gap is 4.52 eV with the supercell's settings. The 4f electrons of Dy are held in the core, so any band edge, level or trapping that they would bring is left out. Unless it is said below, a deep level stays put while those edges move, so its depth changes by that edge's shift.", "With r²SCAN, VASP also relaxed the states that are stable or nearly so in a larger supercell, of 160 atoms whose images lie 15.0 Å apart, and corrected them likewise. That changed their energies by +0.09 eV at +1, 0.00 eV at 0 with the hole trapped and −0.01 eV at −1. The results include those changes, while the structures and the relaxation that follows a capture are the first cell's. Any other charge takes the change of the nearest one that was repeated without a trapped carrier. Counting from the valence-band top, the first cell alone gave (+1/0) unsettled at 0.49 eV; (0/−1) at 0.99 eV.", "The level (+1/0) isn't settled, since if the localised hole comes out too deep, it comes out too near the valence band. The crossing (+1/−1) doesn't depend on that, and lies 0.69 eV above the valence-band top. At the level (0/−1) the hole is localised on a single O (one with 3 Dy and 1 Sr neighbours). Its energy is taken from the orbital that it empties, in the distorted cell with that orbital filled, since r²SCAN would spread it out, and moves with the valence-band top from r²SCAN to HSE06.", "At a charge of −1, it has 6 O at 2.46 Å, where Dy had 6 O at 2.28 Å. At a charge of +1, it has 6 O at 2.41 to 2.62 Å, where Dy had 6 O at 2.28 Å, and 2 O atoms have moved 0.8 to 0.9 Å off their sites, and two O have formed a bond of 1.52 Å. At a charge of 0 the defect has the localised hole. 58% of its orbital is on one O, with 16% on another O nearby. The first O's 3 bonds to Dy, of 2.20 to 2.31 Å, lengthen by between 0.05 and 0.15 Å, and its bond to Sr, of 2.46 Å, lengthens by 0.11 Å.", "At a charge of 0 the defect can capture an electron from the conduction-band bottom, which frees 4.47 eV. The atoms then move, by 3.1 amu^½ Å in mass-weighted distance, and give 1.00 eV to phonons, so the emission peaks at 3.47 eV. Of that relaxation, 0.30 eV is the correction for the cell's size, mostly for the ions' polarisation beyond it. The motion and its forces are only those within the cell. By the forces that set off that motion, the phonons' mean energy is 46 meV, and so the Huang–Rhys factor is 22. That makes the band 0.50 eV wide at half its height in the cold, and 0.60 eV at 300 K. The two states' parabolas cross 3.0 eV up, which is the classical barrier to capture without light. Any error in HSE06's gap passes into these energies. Stiff modes rule the phonons' mean energy, so the Huang–Rhys factor is a lower bound. In our tests of an earlier version of this method in GaN, emission peaks were 0.15 to 0.9 eV too low, or 4 to 26% of its gap.", "By this method a hole also traps itself in the perfect crystal, by 0.48 eV, so no more than the rest of its depth binds it to the defect.", "These numbers aren't settled, and are only for information. Counted from the valence-band top, the runs put the level (+1/0) at 0.40 eV.", "O₂ is taken as no richer than at 1000 K and 1 bar, and all else is at 0 K. With the Fermi level less than 2.80 eV below the conduction-band bottom its energy is below zero, so it would form until it had pushed the Fermi level back.", "The charge 0 is stable by only 0.29 eV, which is within this method's error, so it may not be stable at all. HSE06 often makes so wide a gap too narrow, by a few tenths of an eV or, in the widest, by over 2 eV, so levels may lie further from one edge or both than is given, and one just inside the true gap may be missed. The edges' error also passes into the formation energies of charged states, and of those with a shallow or localised carrier.", "The search didn't go past a charge of +1, at which two O are bonded to each other. Such a state can often take a further hole, so a higher charge may be stable.", "The chemical potentials rest on energies at 0 K in r²SCAN, by our DFT code, of the elements, the host and any competing phases, each relaxed within its symmetry and searched for lower magnetic states in small cells. Those phases were picked from lists of known and predicted crystals by earlier calculations and learned potentials' estimates, so one may have been missed. Unmeasured cells that seem to be only the host with a little of the guest weren't counted.", "In our DFT code's runs too the 4f electrons of Dy were held in the core, which can put a potential that is counted from the metal some tenths of an eV off.", "Between the charges +1 and −1 this Sr's Bader charge changes by only 0.02 e, so the carriers that make that difference probably lie mostly on the host's atoms."], "on HSE06": ["Our DFT code then relaxed the perfect cell and three of the defect's structures in HSE06, on the same lattice. The perfect cell's atoms hardly moved. The valence-band top and the gap of 5.46 eV are HSE06's by our DFT code for the crystal's own cell, whose atoms were relaxed likewise, but on a k-mesh and with its symmetry kept. That widened the gap by 0.01 eV. The 4f electrons of Dy are held in the core, so any band edge, level or trapping that they would bring is left out.", "At each structure's end our DFT code searched for a lower electronic state, with the net spin free. The atoms were held in that search, so it can miss a state that is lower only once they have moved. For the states that count it found none more than 0.03 eV lower.", "With r²SCAN, VASP also relaxed the states that are stable or nearly so in a larger supercell, of 160 atoms whose images lie 15.0 Å apart, and corrected them likewise. That changed their energies by +0.09 eV at +1, 0.00 eV at 0 and −0.01 eV at −1. HSE06 wasn't run in that cell, and its energies at those charges are given the same changes. Any other charge takes the change of the nearest one that was repeated without a trapped carrier. Where its own hole is spread and not trapped, that state takes the change of the one without it.", "As the Fermi level rises through the gap, the defect's charge goes from +1 to −1. (+1/−1) lies 0.77 eV above the valence-band top and 4.69 eV below the conduction-band bottom. It takes more than one electron at once (negative U), and there the charge 0 lies 0.19 eV higher.", "Counting from the valence-band top, the study from r²SCAN's energies, in HSE06's gap of 5.45 eV on r²SCAN's structure, has (+1/0) unsettled at 0.40 eV; (0/−1) at 0.98 eV. That study's energy at a charge of 0 isn't plain r²SCAN's, whose self-interaction tends to spread a carrier. The trapped hole's energy is taken from its orbital, as calculated in the same structure without that carrier.", "At a charge of −1, it has 6 O at 2.43 Å, where Dy had 6 O at 2.28 Å.", "The defect's own relaxation in HSE06 gained 0.03 eV at +1, 0.02 eV at 0 and 0.01 eV at −1. With self-interaction taken out, the study in r²SCAN traps a hole 0.98 eV from the valence-band top, at a charge of 0. Methods can differ by half an eV or more on such a carrier, even on one structure.", "The following capture's numbers are only for information, and aren't settled, since one of its two states isn't counted as stable. At a charge of 0 the defect can capture an electron from the conduction-band bottom, which frees 4.88 eV. The atoms then move, by 3.4 amu^½ Å in mass-weighted distance, and give 1.16 eV to phonons, so the emission peaks at 3.72 eV. Of that relaxation, 0.30 eV is the correction for the cell's size, mostly for the ions' polarisation beyond it. The motion and its forces are only those within the cell. By the forces that set off that motion, the phonons' mean energy is 46 meV, and so the Huang–Rhys factor is 25. That makes the band 0.54 eV wide at half its height in the cold, and 0.64 eV at 300 K. The two states' parabolas cross 3.0 eV up, which is the classical barrier to capture without light. Any error in HSE06's gap passes into these energies. This capture is at the level (0/−1), 0.58 eV above the valence-band top and 4.88 eV below the conduction-band bottom. That isn't among the levels above, since the state at a charge of 0 misses being stable by 0.19 eV where it comes nearest.", "HSE06 often makes so wide a gap too narrow, by a few tenths of an eV or, in the widest, by over 2 eV, so levels may lie further from one edge or both than is given, and one just inside the true gap may be missed.", "The search didn't go past a charge of +1, at which two O are bonded to each other. Such a state can often take a further hole, so a higher charge may be stable."], "on DD-RSH-CAM": ["Our DFT code then relaxed the perfect cell and three of the defect's structures in DD-RSH-CAM, on the same lattice. The perfect cell's atoms hardly moved. The valence-band top and the gap of 6.73 eV are DD-RSH-CAM's by our DFT code for the crystal's own cell, whose atoms were relaxed likewise, but on a k-mesh and with its symmetry kept. That narrowed the gap by 0.01 eV. The 4f electrons of Dy are held in the core, so any band edge, level or trapping that they would bring is left out. DD-RSH-CAM's share of exact exchange falls from 100% at short range to 25% at long range, which is the inverse of the crystal's electronic permittivity, and is half way between at 0.3 Å.", "At each structure's end our DFT code searched for a lower electronic state, with the net spin free. The atoms were held in that search, so it can miss a state that is lower only once they have moved. For the states that count it found none more than 0.03 eV lower.", "With r²SCAN, VASP also relaxed the states that are stable or nearly so in a larger supercell, of 160 atoms whose images lie 15.0 Å apart, and corrected them likewise. That changed their energies by +0.09 eV at +1, 0.00 eV at 0 and −0.01 eV at −1. DD-RSH-CAM wasn't run in that cell, and its energies at those charges are given the same changes. Any other charge takes the change of the nearest one that was repeated without a trapped carrier. Where its own hole is spread and not trapped, that state takes the change of the one without it.", "As the Fermi level rises through the gap, the defect's charge goes from +1 to −1. (+1/−1) lies 1.75 eV above the valence-band top and 4.98 eV below the conduction-band bottom. It takes more than one electron at once, but there the charge 0 lies 0.02 eV higher, so near that a negative U isn't shown.", "Counting from the valence-band top, the study from r²SCAN's energies, in HSE06's gap of 5.5 eV, has (+1/0) unsettled at 0.40 eV; (0/−1) at 0.98 eV. That puts (0/−1) 4.47 eV below HSE06's conduction-band bottom. That study's energy at a charge of 0 isn't plain r²SCAN's, whose self-interaction tends to spread a carrier. The trapped hole's energy is taken from its orbital, as calculated in the same structure without that carrier.", "At a charge of −1, it has 6 O at 2.43 Å, where Dy had 6 O at 2.28 Å. At a charge of +1, it has 6 O at 2.38 to 2.60 Å, where Dy had 6 O at 2.28 Å, and 2 O atoms have moved 0.8 to 1.0 Å off their sites, and two O have formed a bond of 1.45 Å.", "The defect's own relaxation in DD-RSH-CAM gained 0.07 eV at +1, 0.09 eV at 0 and 0.02 eV at −1. With self-interaction taken out, the study in r²SCAN traps a hole 0.98 eV from the valence-band top, at a charge of 0. Methods can differ by half an eV or more on such a carrier, even on one structure.", "The following capture's numbers are only for information, and aren't settled, since one of its two states isn't counted as stable. At a charge of 0 the defect can capture an electron from the conduction-band bottom, which frees 5.00 eV. The atoms then move, by 3.6 amu^½ Å in mass-weighted distance, and give 1.26 eV to phonons, so the emission peaks at 3.74 eV. Of that relaxation, 0.31 eV is the correction for the cell's size, mostly for the ions' polarisation beyond it. The motion and its forces are only those within the cell. By the forces that set off that motion, the phonons' mean energy is 44 meV, and so the Huang–Rhys factor is 28. That makes the band 0.56 eV wide at half its height in the cold, and 0.67 eV at 300 K. The two states' parabolas cross 2.8 eV up, which is the classical barrier to capture without light. Any error in DD-RSH-CAM's gap passes into these energies. This capture is at the level (0/−1), 1.72 eV above the valence-band top and 5.00 eV below the conduction-band bottom. That isn't among the levels above, since the state at a charge of 0 misses being stable by 0.02 eV where it comes nearest. In that state, with one unpaired electron and 83% of the atoms' spin on one O, it has 6 O at 2.37 to 2.56 Å, where Dy had 6 O at 2.28 Å.", "In our tests on oxides of Zn, Cd or main-group metals, DD-RSH-CAM's gap was usually wider than the measured one, in nine of them by 0.7 eV on average. So this gap may be too wide, and levels may lie nearer one edge or both than is given."]}, "run_times": ["HSE06 single point, with a search for lower states, in our DFT code, 2 runs (80 atoms): 185 to 390 s each on 8 vCPUs (AMD EPYC).", "HSE06 relaxation, with a search for lower states, in our DFT code, 4 runs (80 atoms): 262 to 2,195 s each on 8 vCPUs (AMD EPYC, Intel Xeon).", "HSE06 band edges of the host in our DFT code (40 atoms): 62 s on 16 vCPUs (AMD EPYC).", "HSE06 relaxation of the host's own cell in our DFT code (40 atoms): 125 s on 8 vCPUs (AMD EPYC).", "HSE06 band edges of the host in our DFT code (40 atoms): 200 s on 8 vCPUs (Intel Xeon).", "DD-RSH-CAM single point, with a search for lower states, in our DFT code, 2 runs (80 atoms): 241 to 574 s each on 8 vCPUs (AMD EPYC).", "DD-RSH-CAM relaxation, with a search for lower states, in our DFT code, 4 runs (80 atoms): 232 to 2,677 s each on 8 vCPUs (AMD EPYC, Intel Xeon).", "DD-RSH-CAM band edges of the host in our DFT code (40 atoms): 78 s on 16 vCPUs (AMD EPYC).", "DD-RSH-CAM relaxation of the host's own cell in our DFT code (40 atoms): 244 s on 8 vCPUs (AMD EPYC).", "DD-RSH-CAM band edges of the host in our DFT code (40 atoms): 572 s on 8 vCPUs (Intel Xeon).", "HSE06 single point of a reference in our DFT code, 2 runs (1 to 2 atoms): 17 to 31 s each on 8 vCPUs (AMD EPYC).", "r²SCAN single point, with a search for lower states, in our DFT code, 4 runs (80 atoms): 59 to 177 s each on 8 vCPUs (AMD EPYC, Intel Xeon).", "r²SCAN single point of a reference in our DFT code, 2 runs (1 to 2 atoms): 3 to 4 s each on 8 vCPUs (AMD EPYC)."]}